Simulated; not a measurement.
{"formula": "AgInSeS", "space_group": "I2_12_12_1", "property": "lattice thermal conductivity", "of": {"temperature_K": 300}, "method": {"name": "the phonons' Boltzmann equation by relaxation times, with three-phonon and isotope scattering, and wave-like tunnelling between branches, on forces from r²SCAN+rVV10", "program": "The DFT code and phono3py 4.13, with our own scripts for the force constants", "known_error": "In our tests near 300 K, some in PBEsol, crystals that were too anharmonic for this method or had imaginary modes came out at 0.3 to 4 times the measured value."}, "notes": ["Se and S are ordered here on sites with like surroundings, over which a real sample may mix them at random. The conductivity is the ordered model's. Scattering by disorder is left out, so the disordered alloy's may be several times lower, above all where it mixes unlike masses.", "Wavevectors q are in the reciprocal axes of the conventional cell.", "The remaining notes are on the crystal's structure and ground state.", "r²SCAN+rVV10 puts Cu's and Ag's filled d levels too high, so such a compound's gap is typically 0.6 to 1.1 eV too narrow, and can close."], "caution": "Some of these results are doubtful; see the notes after them.", "values": {"conductivity_W_per_m_K": null}, "structure": {"cell": {"a": 5.875, "b": 6.081, "c": 11.544}, "sites": [["Ag", "4c", 0, 0.25, 0.1054], ["In", "4c", 0, 0.25, 0.6253], ["Se", "4a", 0.757, 0, 0.25], ["S", "4b", 0.25, 0.9792, 0]], "relaxed_in": "r²SCAN+rVV10", "starting_structure": "a calculated one from the Materials Project"}, "ground_state": {"method": "r²SCAN+rVV10", "program": "dft", "energy_above_hull_meV_per_atom": 5, "magnetic_order": "none"}, "notes_on_the_results": {"notes": ["The conductivity isn't settled, since the fitted force constants give imaginary phonons, among them one of 7i cm⁻¹ at q = (0, 0, 1/6) (in the Brillouin zone of I2_12_12_1), with 63% of its kinetic energy on Ag, 21% on Se and 13% on In, which may be the fit's error or a real instability.", "With the imaginary modes simply left out, phono3py gives 0.65 W/(m K) at 300 K, as a mean over directions, with principal values from 0.50 to 0.81. That is by relaxation times and tunnelling, and without four-phonon scattering. It may be far off, and counts as no value. In our test in DFT, five real crystals with modes of up to 110i cm⁻¹ came out at 0.3 to 1.9 times their measured conductivities.", "In its harmonic spectrum, by frozen waves, a mode at Γ or on the zone's boundary is too soft, beside the calculation's noise, to be sure of its frequency or that it's real."]}, "run_times": {"this_property": ["Drawing of randomly displaced supercells: 1 s on 4 vCPUs (AMD EPYC).", "r²SCAN+rVV10 single point, 142 runs: from 8 s (32 atoms, 2×2×2 k-mesh) to 30 s (40 atoms, 9 k-points) on 16 vCPUs, summing to 32 min.", "r²SCAN+rVV10 single point, 40 runs (24 atoms): from 14 s (9 k-points) to 25 s (12 k-points) on 4 vCPUs (AMD EPYC), summing to 14 min.", "r²SCAN DFPT permittivity and Born charges with their ground state (8 atoms, 200 k-points, further k-points of its own for the field's response): 53 s on 16 vCPUs (AMD EPYC).", "phono3py, harmonic phonons, after a fit of force constants to given forces (8 atoms, 1,210 q-points): 60 s on 16 vCPUs (AMD EPYC).", "phono3py, phonon Boltzmann transport by relaxation times with three-phonon scattering, after a fit of force constants to given forces (8 atoms, 1,210 q-points): 2.4 min on 16 vCPUs (AMD EPYC).", "Together these used 11 vCPU-hours."]}}